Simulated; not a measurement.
{"formula": "C30H22", "space_group": "P-1", "property": "effective masses", "method": {"name": "r²SCAN+rVV10 without spin–orbit coupling or phonons, as the bare bands' conductivity masses, averaged over each edge's carriers at 300 K", "program": "The DFT code and BoltzTraP2 26.3.1"}, "notes": ["A carrier's mass is the harmonic mean over directions.", "The distance to the next band is the least at one k-point, among the states within 0.1 eV of the edge.", "Coordinates of k are in the reciprocal axes of the conventional cell.", "The remaining notes are on the crystal's structure and ground state.", "In a crystal of molecules, the gap in r²SCAN+rVV10 was typically 35 to 45% narrower than by G₀W₀ in our tests."], "values": {"electron_mass_mₑ": 11, "electron_masses_by_direction_mₑ": {"at 4° from [10−1]": 4.9, "at 19° from b": 21, "at 29° from the normal to the bc plane": 33}, "electron_density_of_states_mass_mₑ": 11, "effective_density_of_conduction_states_at_300_K_per_cm3": 9.3e+20, "conduction_bottom_at": "zone-boundary point k = (0.5, 0, 0)", "distance_to_the_next_conduction_band_eV": 0.33, "hole_mass_mₑ": 3.4, "hole_masses_by_direction_mₑ": {"at 5° from [1−10]": 1.8, "at 16° from the normal to the ab plane": 3.5, "at 20° from [110]": 33}, "hole_density_of_states_mass_mₑ": 4.8, "effective_density_of_valence_states_at_300_K_per_cm3": 2.6e+20, "valence_top_at": "zone-boundary point k = (0.5, 0, −0.5)", "distance_to_the_next_valence_band_eV": 0.43}, "structure": {"cell": {"a": 5.728, "b": 7.263, "c": 11.744, "alpha": 83.53, "beta": 89.46, "gamma": 82.98}, "sites": [["C", "2i", 0.0044, 0.1117, 0.2563], ["C", "2i", 0.0212, 0.7486, 0.9756], ["C", "2i", 0.0087, 0.0463, 0.3805], ["C", "2i", 0.1632, 0.8656, 0.5526], ["C", "2i", 0.1708, 0.2752, 0.0904], ["C", "2i", 0.1778, 0.9067, 0.4338], ["C", "2i", 0.1882, 0.9114, 0.8106], ["C", "2i", 0.2001, 0.8431, 0.9261], ["C", "2i", 0.1847, 0.2051, 0.2055], ["C", "2i", 0.2464, 0.371, 0.6356], ["C", "2i", 0.2927, 0.4218, 0.7431], ["C", "2i", 0.3158, 0.7425, 0.2636], ["C", "2i", 0.3609, 0.7969, 0.3713], ["C", "2i", 0.4173, 0.2633, 0.5791], ["C", "2i", 0.487, 0.6349, 0.2073], ["H", "2i", 0.0285, 0.6948, 0.0655], ["H", "2i", 0.0753, 0.4143, 0.596], ["H", "2i", 0.144, 0.7832, 0.2249], ["H", "2i", 0.1597, 0.5064, 0.7871], ["H", "2i", 0.2858, 0.754, 0.5951], ["H", "2i", 0.3099, 0.3494, 0.0519], ["H", "2i", 0.3263, 0.9872, 0.772], ["H", "2i", 0.3472, 0.8669, 0.9777], ["H", "2i", 0.3335, 0.2261, 0.257], ["H", "2i", 0.376, 0.222, 0.4964], ["H", "2i", 0.4472, 0.5937, 0.1244]], "relaxed_in": "r²SCAN+rVV10", "starting_structure": "a measured one from the Crystallography Open Database"}, "ground_state": {"method": "r²SCAN+rVV10", "program": "dft", "energy_above_hull_meV_per_atom": 156, "magnetic_order": "none"}, "notes_on_the_results": {"on_the_method": {"known_error": "We have no test on crystals of molecules or on bands as narrow as its electrons' and holes', whose masses depend strongly on the functional, and whose real carriers often hop as small polarons."}}, "run_times": {"this_property": ["r²SCAN+rVV10 single point with band energies, 6 runs (52 atoms, 24 k-points): from 9 s (bands at 14 k-points) to 43 s (bands at 320 k-points) on 16 vCPUs (Intel Xeon), summing to 2.5 min.", "BoltzTraP2, band interpolation and Boltzmann transport (52 atoms, 4 bands, 339 irreducible k-points): 4 s on 4 vCPUs (AMD EPYC).", "Together these used 41 vCPU-minutes."]}}